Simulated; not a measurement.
{"formula": "Tl2Pt2O7", "space_group": "Fd-3m", "property": "elastic stiffness", "method": {"name": "r²SCAN, from the stresses under strains of about 1% with the atoms relaxed, at 0 K", "program": "dft", "known_error": "In our tests of r²SCAN on semiconductors and insulators without moments, the bulk modulus was typically 6% from the measured one (167 crystals), and the shear modulus 4%, mostly too high (57)."}, "notes": ["The constants are the independent ones, in Voigt's notation.", "The first three moduli are a polycrystal's, as Hill's means of Reuss's and Voigt's bounds, and they give the sound speeds and the Debye temperature. The hydrostatic bulk modulus is a single crystal's, in the limit of zero pressure. The minimum conductivity is Cahill's estimate of what vibrations alone would carry in the same solid fully disordered, at high temperature, and isn't the crystal's.", "An elastically stable crystal can still have unstable vibrations.", "The values leave out spin–orbit coupling.", "The remaining notes are on the crystal's structure and ground state.", "With spin–orbit coupling a gap in r²SCAN is usually too narrow, so it needn't be nearer the real one than the gap without."], "caution": "The crystal's structure or ground state is in some doubt; see the notes after the results.", "structure": {"origin_choice": 2, "cell": {"a": 10.188}, "sites": [["Tl", "16c", 0, 0, 0], ["Pt", "16d", 0.5, 0.5, 0.5], ["O", "8a", 0.125, 0.125, 0.125], ["O", "48f", 0.4153, 0.125, 0.125]], "relaxed_in": "r²SCAN", "starting_structure": "a calculated one from the Materials Project"}, "values": {"bulk_modulus_GPa": 199, "shear_modulus_GPa": 93.4, "young_modulus_GPa": 242, "poisson_ratio": 0.3, "elastically_stable": true, "elastic_constants_GPa": {"C11": 322, "C12": 137, "C44": 94.1}, "density_g_per_cm3": 11.4, "hydrostatic_bulk_modulus_GPa": 199, "bulk_modulus_bounds_GPa": [199, 199], "shear_modulus_bounds_GPa": [93.4, 93.4], "universal_anisotropy_index": 0.0, "bulk_over_shear_modulus": 2.13, "young_moduli_along_x_y_z_GPa": [240, 240, 240], "linear_compressibilities_along_x_y_z_per_TPa": [1.68, 1.68, 1.68], "longitudinal_sound_speed_km_per_s": 5.31, "transverse_sound_speed_km_per_s": 2.86, "mean_sound_speed_km_per_s": 3.19, "debye_temperature_K": 415, "minimum_lattice_thermal_conductivity_W_per_m_K": 1.2}, "ground_state": {"method": "r²SCAN", "program": "dft", "energy_above_hull_meV_per_atom": 0, "magnetic_order": "none"}, "notes_on_the_results": {"notes": ["The remaining notes are on the crystal's structure and ground state.", "In our tests on compounds of Rh, Ir, Pd, Pt or Au with oxygen or a halogen, so narrow a gap in r²SCAN was typically 45 to 65% narrower than HSE06's, which may itself be too wide."]}, "run_times": {"this_property": ["r²SCAN relaxation in a fixed cell for the elastic constants, 2 runs (22 atoms, 4×4×4 k-mesh): 11 s (3 steps) and 14 s (4 steps) on 16 vCPUs (AMD EPYC).", "r²SCAN relaxation in a fixed cell for the elastic constants (22 atoms, 4×4×4 k-mesh, 1 step): 9 s on 4 vCPUs (AMD EPYC).", "Together these used 7.3 vCPU-minutes."]}}